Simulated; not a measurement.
{"material": "amorphous SiO₂/largely crystalline HfO₂ with an oxide layer of 75% Gd and 25% Lu", "family": "dipole layers between amorphous silica and largely crystalline hafnia", "design": {"dopant": "Gd", "codopant": "Lu", "share": 25}, "added_cations_1e14_per_cm2": {"Gd": 5.44, "Lu": 1.81}, "method": "Learned potentials made this structure. NEP89 quenched the two films, and PET-MAD relaxed them, and then, with every mass set to 25 u, melted the middle of the stack at 5000 K, held it at 3200 K for 4.5 ps, cooled it to 1400 K in 9 ps and then to 100 K, and relaxed it. r²SCAN in VASP at 420 eV (PAW, Γ point, dipole correction) then relaxed it for up to 12 steps, towards 0.12 eV/Å. Atoms tagged 0 stayed where the potentials put them, and those tagged 2 moved as one body. A threshold shift is the vacuum step of a blank, which is the same stack with a layer of HfO₂, less this stack's. The learned potential is poor for open 4f shells, so it melted Y in place of Gd, and only the DFT relaxation tells the two apart. There Gd is trivalent, with its 4f electrons held in the core, so their levels are left out of the gap. Our DFT code has no PAW file of Eu, Gd or Yb with 4f in the core, so VASP calculated these cells. The undoped ones are our DFT code's.", "check_against_measurements": "This method missed its check: for six elements, differences between mean shifts were 0.32 V off, where 0.25 was allowed and predicting no change gives 0.44. That supports a large change's direction, and not its size. The other quantities are unchecked. Measured with Gd alone, in other stacks: about −0.35 V from a cap of unknown dose, though +0.11 V without the gate's silicon overlayer (Caraveo-Frescas et al., Applied Physics Letters, 2012). No measured shift was compared for Lu.", "limits": "There is no silicon channel, gate metal or fixed charge, and the layer was put at the interface by hand. The potentials have no explicit long-range electrostatics. PET-MAD's energies favour large dipoles more than r²SCAN's do, so it probably exaggerates differences between layers. The slab's free faces can set its gap. The melt's height is fixed by an assumed volume for each oxide, which the added thickness mostly repeats.", "note": "This is one small glass. Its step scatters from glass to glass by 0.6 to 1.2 V, depending on the layer, so only the mean of many is a prediction. A state's shares are of its weight inside VASP's PAW spheres, and another division would give other shares.", "zero_of_the_shifts": "The blank only adds HfO₂ to HfO₂, which should shift nothing, yet its vacuum step lies 0.26 ± 0.05 V from that of the stack with no layer, for an unknown cause. So the zero of these shifts is unsure by about that much, and those from the blank were mostly more negative than the measured ones.", "threshold_shift_of_all_cells_V": {"mean": -0.464, "standard_error": 0.085, "cells": 128, "mean_from_the_stack_with_no_layer": -0.2}, "r2SCAN": {"vacuum_step_hafnia_less_silica_eV": 0.184, "slab_gap_eV": 4.051, "highest_filled_state_shares": {"Si": 0.0, "O": 0.91, "Hf": 0.03, "Gd": 0.04, "Lu": 0.02}, "lowest_empty_state_shares": {"Si": 0.3, "O": 0.58, "Hf": 0.04, "Gd": 0.07, "Lu": 0.01}, "threshold_shift_V": -1.789, "largest_force_left_eV_per_angstrom": 0.131, "dopants": {"Gd": {"effective_coordination_number": 5.59, "oxygen_bond_angstrom": 2.298, "share_of_its_oxygens_on_Si": 0.25, "share_of_its_oxygens_on_Hf": 0.75}, "Lu": {"effective_coordination_number": 5.62, "oxygen_bond_angstrom": 2.218, "share_of_its_oxygens_on_Si": 0.33, "share_of_its_oxygens_on_Hf": 0.67}}, "Si_O_Si_bridges": 42, "oxygens_on_one_Si": 11, "O_O_bonds": 0}, "structure_from_the_learned_potentials": {"cell_angstrom": [10.5, 10.5, 29.0], "elements": "Si Si O O Si O O Si O Si Si Si O O O O Si Si O O O O Si O O O O O Si O Si O O O O O Si O Si O Si O O O O O O O O O Si O Si Si Si Si O Si O O O O O Si Si O O O O O O Si O Hf O Hf O O O O O O O O O Hf O Hf Hf O O O O O O Hf Hf O Hf Hf O O O O O O Hf Hf O Hf Hf Hf O O Hf O Hf O O Hf O Hf O O Hf Hf O Hf O O O O O O Hf O O O O Hf O Hf O O Gd Gd O O O Lu O Gd Gd O O O Gd O O Lu O O Gd O", "tags": "01100001000110100010110101011010010101101011100000010111000111101101010122212111112121121221121211112112222111212221222222221211222111221122111111111111111111111111", "positions_angstrom": [[4.136, 7.156, 6.246], [6.462, 2.088, 11.737], [8.849, 5.322, 10.608], [8.192, 3.64, 8.564], [0.783, 10.255, 5.898], [3.46, 0.611, 8.93], [5.888, 6.121, 8.465], [5.907, 7.317, 11.649], [10.328, 5.417, 7.843], [1.398, 2.364, 6.392], [1.23, 7.497, 5.817], [2.331, 5.732, 13.901], [7.497, 3.147, 11.031], [1.045, 3.868, 5.968], [1.786, 4.039, 9.69], [9.166, 0.664, 8.763], [3.33, 0.616, 7.323], [4.938, 7.411, 8.862], [7.354, 7.554, 10.906], [4.761, 0.127, 6.784], [3.821, 5.107, 13.489], [7.452, 7.373, 20.087], [5.347, 4.935, 7.443], [3.248, 2.538, 10.592], [4.253, 4.158, 8.352], [7.254, 1.026, 12.576], [7.31, 9.97, 6.999], [1.176, 6.668, 9.961], [8.796, 6.964, 10.591], [4.71, 5.647, 6.127], [8.567, 3.83, 10.094], [0.608, 2.029, 7.773], [0.932, 1.259, 5.263], [1.062, 1.293, 10.219], [3.703, 7.352, 7.805], [4.094, 4.874, 10.885], [5.804, 9.42, 7.068], [5.557, 1.418, 10.506], [9.076, 6.003, 16.066], [8.168, 1.87, 6.618], [10.396, 1.625, 9.148], [9.794, 10.191, 6.494], [5.42, 3.146, 12.511], [3.465, 0.206, 11.633], [5.718, 8.152, 12.966], [0.265, 6.257, 5.374], [1.03, 7.616, 7.447], [5.348, 8.243, 5.999], [2.071, 10.156, 6.916], [5.714, 8.797, 8.571], [7.937, 3.423, 6.991], [9.974, 2.961, 10.068], [8.584, 0.428, 7.241], [1.347, 2.841, 10.813], [3.415, 3.993, 9.739], [0.991, 7.101, 11.539], [6.418, 3.913, 6.814], [10.377, 4.962, 6.281], [2.784, 7.264, 5.389], [4.761, 7.421, 10.472], [9.897, 7.443, 11.695], [8.678, 5.861, 14.445], [7.711, 6.777, 16.661], [0.256, 6.779, 8.612], [3.985, 1.048, 10.405], [1.29, 5.914, 12.651], [2.973, 2.084, 6.693], [9.353, 7.441, 9.131], [0.846, 8.879, 5.047], [0.983, 3.2, 12.282], [8.918, 4.305, 6.036], [4.857, 4.644, 12.31], [3.582, 0.32, 23.889], [10.201, 7.318, 22.425], [6.068, 2.069, 22.125], [0.69, 7.295, 18.263], [6.065, 5.568, 22.133], [7.3, 2.472, 18.486], [9.876, 9.019, 18.248], [5.067, 7.13, 15.997], [7.239, 8.875, 18.18], [2.11, 3.881, 19.959], [0.816, 9.066, 22.133], [9.83, 0.159, 16.043], [0.814, 5.569, 22.139], [3.497, 8.457, 16.111], [3.219, 9.824, 14.778], [2.288, 2.069, 23.517], [3.44, 9.073, 19.781], [8.83, 3.817, 23.894], [8.791, 2.074, 21.93], [9.149, 2.351, 14.377], [2.188, 7.395, 19.78], [3.544, 2.076, 21.933], [9.976, 5.691, 18.446], [10.201, 3.818, 22.422], [5.74, 3.755, 18.389], [9.638, 3.796, 20.241], [3.168, 2.029, 19.681], [8.76, 1.885, 19.849], [6.066, 9.067, 22.13], [1.714, 4.616, 14.883], [8.064, 8.843, 14.648], [3.542, 9.066, 21.937], [3.579, 3.818, 23.892], [8.788, 5.567, 21.937], [2.287, 5.567, 23.522], [3.226, 5.575, 19.781], [5.467, 3.942, 16.451], [8.609, 9.081, 19.862], [2.287, 9.067, 23.521], [2.305, 9.874, 12.994], [8.83, 0.321, 23.884], [8.828, 7.318, 23.895], [7.536, 9.067, 23.518], [10.003, 7.391, 20.285], [10.204, 0.319, 22.417], [6.389, 3.817, 23.943], [3.539, 5.567, 21.936], [7.538, 2.069, 23.514], [3.578, 7.317, 23.89], [4.954, 0.319, 22.419], [6.391, 0.32, 23.943], [1.139, 3.817, 23.949], [8.705, 5.716, 19.911], [7.536, 5.567, 23.52], [4.589, 5.636, 18.265], [6.116, 7.147, 18.54], [1.141, 0.319, 23.944], [1.138, 7.32, 23.953], [6.388, 7.319, 23.946], [7.275, 0.348, 16.522], [4.786, 7.331, 20.205], [1.946, 8.738, 17.355], [4.95, 3.818, 22.418], [8.79, 9.064, 21.935], [4.685, 3.873, 20.234], [7.062, 5.264, 18.859], [0.816, 2.07, 22.13], [4.951, 7.316, 22.419], [4.605, 2.038, 18.325], [8.531, 9.193, 16.538], [9.998, 0.306, 20.281], [2.051, 5.615, 17.87], [8.487, 2.197, 16.434], [10.21, 4.118, 13.976], [0.531, 0.003, 13.098], [2.013, 8.23, 11.964], [2.217, 0.143, 19.593], [6.806, 7.148, 14.559], [4.551, 8.944, 18.001], [0.813, 0.329, 17.86], [8.994, 0.27, 13.722], [9.514, 4.406, 16.311], [4.675, 0.208, 20.287], [10.207, 7.159, 16.346], [3.772, 5.177, 16.257], [2.679, 6.99, 14.863], [6.05, 5.753, 12.27], [0.654, 3.866, 18.33], [9.856, 2.032, 18.142], [7.492, 0.286, 19.954], [6.007, 0.331, 18.357], [1.976, 2.191, 17.999]]}, "structure_after_r2SCAN": {"cell_angstrom": [10.5, 10.5, 29.0], "elements": "Si Si O O Si O O Si O Si Si Si O O O O Si Si O O O O Si O O O O O Si O Si O O O O O Si O Si O Si O O O O O O O O O Si O Si Si Si Si O Si O O O O O Si Si O O O O O O Si O Hf O Hf O O O O O O O O O Hf O Hf Hf O O O O O O Hf Hf O Hf Hf O O O O O O Hf Hf O Hf Hf Hf O O Hf O Hf O O Hf O Hf O O Hf Hf O Hf O O O O O O Hf O O O O Hf O Hf O O Gd Gd O O O Lu O Gd Gd O O O Gd O O Lu O O Gd O", "tags": "01100001000110100010110101011010010101101011100000010111000111101101010122212111112121121221121211112112222111212221222222221211222111221122111111111111111111111111", "positions_angstrom": [[4.136, 7.156, 6.246], [6.52, 2.046, 11.684], [8.884, 5.331, 10.591], [8.192, 3.64, 8.564], [0.783, 10.255, 5.898], [3.46, 0.611, 8.93], [5.888, 6.121, 8.465], [5.91, 7.287, 11.648], [10.328, 5.417, 7.843], [1.398, 2.364, 6.392], [1.23, 7.497, 5.817], [2.349, 5.646, 13.812], [7.545, 3.15, 11.032], [1.045, 3.868, 5.968], [1.814, 4.011, 9.682], [9.166, 0.664, 8.763], [3.33, 0.616, 7.323], [4.938, 7.411, 8.862], [7.368, 7.544, 10.923], [4.761, 0.127, 6.784], [3.862, 5.02, 13.44], [7.438, 7.243, 19.885], [5.347, 4.935, 7.443], [3.272, 2.509, 10.572], [4.253, 4.158, 8.352], [7.291, 0.916, 12.442], [7.31, 9.97, 6.999], [1.196, 6.647, 9.928], [8.82, 6.974, 10.599], [4.71, 5.647, 6.127], [8.603, 3.835, 10.087], [0.608, 2.029, 7.773], [0.932, 1.259, 5.263], [1.08, 1.255, 10.185], [3.703, 7.352, 7.805], [4.17, 4.829, 10.862], [5.804, 9.42, 7.068], [5.606, 1.463, 10.41], [9.138, 5.902, 15.905], [8.168, 1.87, 6.618], [10.398, 1.622, 9.15], [9.794, 10.191, 6.494], [5.483, 3.086, 12.492], [3.586, 0.178, 11.609], [5.66, 8.084, 12.975], [0.265, 6.257, 5.374], [1.03, 7.616, 7.447], [5.348, 8.243, 5.999], [2.071, 10.156, 6.916], [5.714, 8.797, 8.571], [7.937, 3.423, 6.991], [9.996, 2.957, 10.059], [8.584, 0.428, 7.241], [1.429, 2.779, 10.792], [3.438, 3.98, 9.736], [1.038, 7.092, 11.505], [6.418, 3.913, 6.814], [10.377, 4.962, 6.281], [2.784, 7.264, 5.389], [4.77, 7.394, 10.467], [9.947, 7.466, 11.67], [8.658, 5.753, 14.292], [7.806, 6.726, 16.497], [0.256, 6.779, 8.612], [4.049, 1.037, 10.38], [1.344, 5.859, 12.544], [2.973, 2.084, 6.693], [9.358, 7.453, 9.126], [0.846, 8.879, 5.047], [1.092, 3.119, 12.263], [8.918, 4.305, 6.036], [4.924, 4.584, 12.287], [3.546, 0.193, 23.671], [10.166, 7.191, 22.208], [6.032, 1.942, 21.908], [0.679, 7.155, 18.064], [6.029, 5.441, 21.915], [7.249, 2.356, 18.383], [9.813, 8.84, 18.018], [5.111, 6.995, 15.95], [7.17, 8.75, 18.004], [2.076, 3.758, 19.777], [0.78, 8.94, 21.915], [9.777, 0.024, 15.834], [0.778, 5.442, 21.921], [3.507, 8.336, 16.023], [3.301, 9.762, 14.755], [2.253, 1.942, 23.3], [3.389, 8.954, 19.611], [8.794, 3.69, 23.676], [8.755, 1.947, 21.712], [9.132, 2.238, 14.192], [2.171, 7.266, 19.58], [3.508, 1.948, 21.716], [9.933, 5.579, 18.22], [10.165, 3.691, 22.205], [5.73, 3.642, 18.25], [9.618, 3.676, 20.021], [3.131, 1.924, 19.492], [8.752, 1.752, 19.647], [6.03, 8.94, 21.912], [1.742, 4.509, 14.768], [8.057, 8.699, 14.498], [3.506, 8.939, 21.719], [3.544, 3.691, 23.674], [8.752, 5.44, 21.719], [2.252, 5.44, 23.304], [3.183, 5.443, 19.606], [5.611, 3.821, 16.286], [8.577, 8.94, 19.654], [2.251, 8.94, 23.303], [2.449, 9.808, 12.959], [8.794, 0.194, 23.666], [8.793, 7.191, 23.678], [7.5, 8.94, 23.3], [9.981, 7.258, 20.077], [10.168, 0.192, 22.199], [6.353, 3.69, 23.726], [3.503, 5.44, 21.718], [7.502, 1.942, 23.296], [3.543, 7.19, 23.673], [4.918, 0.192, 22.201], [6.355, 0.193, 23.726], [1.103, 3.69, 23.732], [8.686, 5.599, 19.703], [7.5, 5.44, 23.303], [4.57, 5.477, 18.121], [6.074, 7.024, 18.371], [1.105, 0.192, 23.726], [1.103, 7.193, 23.735], [6.352, 7.192, 23.728], [7.23, 0.249, 16.338], [4.761, 7.214, 20.009], [1.922, 8.607, 17.194], [4.915, 3.691, 22.2], [8.754, 8.937, 21.718], [4.656, 3.746, 20.06], [7.048, 5.159, 18.652], [0.78, 1.943, 21.912], [4.915, 7.189, 22.202], [4.542, 1.976, 18.121], [8.451, 9.118, 16.379], [9.994, 0.177, 20.035], [2.027, 5.468, 17.713], [8.342, 2.163, 16.232], [10.205, 4.021, 13.849], [0.704, -0.026, 13.022], [2.089, 8.202, 11.898], [2.215, 0.038, 19.392], [6.823, 7.002, 14.483], [4.505, 8.826, 17.849], [0.76, 0.213, 17.675], [9.096, 0.117, 13.584], [9.536, 4.288, 16.122], [4.64, 0.089, 20.1], [10.354, 6.965, 16.113], [3.809, 5.007, 16.109], [2.718, 6.914, 14.74], [6.099, 5.714, 12.249], [0.613, 3.743, 18.163], [9.787, 1.94, 17.91], [7.5, 0.149, 19.752], [5.945, 0.227, 18.194], [1.928, 2.099, 17.815]]}, "run_times": ["melt and quench of 2 cells with the learned potential PET-MAD, 64 runs (164 atoms): 1,991 to 5,593 s each on 4 vCPUs (AMD EPYC, Intel Xeon).", "r²SCAN relaxation in VASP, 128 runs (164 atoms): 2,190 to 6,919 s each on 16 vCPUs (AMD EPYC, Intel Xeon).", "a step, with no result as it stopped with an error, 8 runs: 3,705 to 4,633 s each on 16 vCPUs (AMD EPYC, Intel Xeon)."]}